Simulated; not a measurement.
{"formula": "Pb5As3O9Cl", "space_group": "P6_3/m", "property": "elastic stiffness", "method": {"name": "r²SCAN, from the stresses under small strains with the atoms relaxed, at 0 K", "program": "dft", "known_error": "In our tests of r²SCAN on semiconductors and insulators without moments, the bulk modulus was typically 6% from the measured one (167 crystals), and the shear modulus 4%, mostly too high (57)."}, "notes": ["The values leave out spin–orbit coupling.", "The remaining notes are on the crystal's structure and ground state.", "The gap in r²SCAN is typically 20 to 30% too narrow, by our tests.", "With spin–orbit coupling a gap in r²SCAN is usually too narrow, so it needn't be nearer the real one than the gap without."], "caution": "Some of these results are doubtful; see the notes after them.", "structure": {"cell": {"a": 10.394, "c": 7.064}, "sites": [["Pb", "4f", "1/3", "2/3", 0.0105], ["Pb", "6h", 0.0387, 0.2666, 0.25], ["As", "6h", 0.0156, 0.6007, 0.25], ["O", "6h", 0.1493, 0.5365, 0.25], ["O", "12i", 0.0954, 0.7243, 0.0603], ["Cl", "2b", 0, 0, 0]], "relaxed_in": "r²SCAN", "starting_structure": "a measured one from the Crystallography Open Database"}, "values": {"bulk_modulus_GPa": null, "shear_modulus_GPa": null, "young_modulus_GPa": null, "poisson_ratio": null, "elastically_stable": null, "elastic_constants_GPa": null, "density_g_per_cm3": 7.24}, "measured": ["Measured: density 7.265 g/cm³ (finnemanite, single crystal).", "Measured: density 7.265 g/cm³ (finnemanite, measured specific gravity).", "Measured: density 7.55 g/cm³ (finnemanite, single crystal, calculated from X-ray cell)."], "ground_state": {"method": "r²SCAN", "program": "dft", "energy_above_hull_meV_per_atom": 0, "magnetic_order": "none"}, "notes_on_the_results": {"notes": ["Two cells with opposite strains lie on average 0.06 meV per atom lower than they would if their stress were linear in the strain, so the stresses give no reliable elastic constants. That happens where the structure is a shallow saddle at 0 K, so that a small strain of either sign tips its atoms off their places.", "A linear fit to the stresses all the same gives, in GPa, C₁₁ = 57.1, C₁₂ = 23.6, C₁₃ = 30.8, C₃₃ = 70.3, C₄₄ = 15.2 (atoms relaxed under strains of about 1%, x along a and y in the plane of a and b). Hill's mean of those gives a bulk modulus of 38.9 GPa and a shear modulus of 16.0 GPa. These numbers may be far off, and don't count as results.", "The remaining notes are on the crystal's structure and ground state.", "The ground state's band edges weren't searched for again with spin–orbit coupling, so its gap with that may be too wide."]}, "run_times": {"this_property": ["r²SCAN relaxation in a fixed cell for the elastic constants, 5 runs (36 atoms, 36 k-points): from 13 s (1 step) to 82 s (10 steps) on 16 vCPUs (AMD EPYC), summing to 3.6 min."]}}